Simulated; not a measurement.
{"formula": "Cs2NaMoF6", "space_group": "Fm-3m", "property": "band gap", "method": {"name": "HSE06, without phonons or spin–orbit coupling", "program": "dft", "known_error": "In our one test on a magnet of a 4d or 5d metal HSE06's gap was about 2 eV wider than the measured one, and in 44 magnetic insulators of 3d metals it missed by 0.7 eV on average."}, "notes": ["The least direct gap is taken within one spin.", "Excitations within a partly filled d shell can absorb light far below this gap.", "An atomic sphere holds only a third to three quarters of a 4d or 5d ion's spin.", "The remaining notes are on the crystal's structure and ground state.", "The gap in r²SCAN+U may be too narrow, but a U on Mo or W can also open a gap in a crystal that is really a metal.", "r²SCAN+U can choose the wrong magnetic order, or give one to a crystal that really has none."], "caution": "The crystal's structure or ground state is in some doubt; see the notes after the results.", "values": {"band_gap_eV": 4.49, "gap_type": "between opposite spins", "valence_top_at": "X", "conduction_bottom_at": "Γ", "least_direct_gap_eV": 4.91, "least_direct_gap_at": "X", "sizes_of_the_largest_moments_within_atomic_spheres_μB": {"Mo": 1.75}}, "structure": {"cell": {"a": 8.847}, "sites": [["Cs", "8c", 0.25, 0.25, 0.25], ["Na", "4a", 0, 0, 0], ["Mo", "4b", 0.5, 0.5, 0.5], ["F", "24e", 0.2652, 0, 0]], "relaxed_in": "r²SCAN+U (U = 2.7 eV on Mo)", "starting_structure": "a calculated one from the Materials Project"}, "ground_state": {"method": "r²SCAN+U", "program": "dft", "energy_above_hull_meV_per_atom": 0, "band_gap_eV": 4.96, "magnetic_order": "ferromagnetic", "kind_of_order_is_decided_in_this_method": false}, "notes_on_the_results": {"notes": ["The valence top is in the majority spin, and the conduction bottom in the other.", "The remaining notes are on the crystal's structure and ground state.", "The magnetic order is undecided, since the lowest states are too close to rank with confidence."]}, "run_times": {"this_property": ["HSE06 single point with band energies (10 atoms, 3×3×3 k-mesh, bands at 4 k-points, spin-polarised): 11 s on 16 vCPUs (AMD EPYC).", "PBEsol+U single point (10 atoms, 16 k-points, spin-polarised): 6 s on 4 vCPUs (Intel Xeon Platinum 8124M).", "HSE06 single point (10 atoms, 3×3×3 k-mesh, spin-polarised): 16 s on 16 vCPUs (AMD EPYC).", "Together these used 7.6 vCPU-minutes."]}}